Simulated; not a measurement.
{"what": "The passage of one Cs atom through monolayer 1H-WSe₂ with a vacancy of one W and three of its Se neighbours (cut from the upper face).", "series": ["Metals through monolayer 1H-WSe₂ with a vacancy of one W and three of its Se neighbours (cut from the upper face) (the metal changes)", "Cs through openings in monolayer 1H-WSe₂ (the opening changes)"], "method": "Plane-wave PAW DFT in our DFT code, with a smooth cutoff about 450 eV, Gaussian smearing of 0.01 eV, a dipole correction and a search for lower electronic states at each minimum and top. Structures, and every value that names no other method, are from r²SCAN+rVV10 on Γ alone, at its own lattice constant. The values of HSE06+rVV10, rev-vdW-DF2, RPBE are single points at those structures, and not their own minima or saddles. HSE06's rVV10 has our DFT code's own fitted damping. RPBE has no dispersion. Each value under energies includes the change that r²SCAN+rVV10 gave on a Γ-centred 3×3 k-mesh. The periodic cell is neutral, with one guest, and the sheet free-standing, with no substrate, metal film or field. Energies are static, with no zero-point or thermal terms, and with collinear spin and no spin–orbit coupling.", "search": "The learned potential PET-MAD-S 1.6 proposed the structures: it dropped the atom on up to ten spots of each face (or of one, where they're alike) and put it at 16 random places in the sheet, all within 2.5 Å of the defect's middle, and relaxed 15 ways through, of which 1 had its minima relaxed in DFT. The minima and tops given here were then relaxed in r²SCAN+rVV10, with every atom free and the cell fixed, the tops by a climbing elastic band. The atom was also dropped into the widest channel in r²SCAN+rVV10 itself. The path is the lowest over all those hops, which may be joined through copies by symmetry. Hops that looked far lower than the highest weren't climbed. No path was tried on which the atom stays behind in place of one of the sheet's, so a lower route may exist.", "lab_check": "The barriers are unchecked, as we found no measured one for a metal's passage through a known opening. Against related measurements, mostly on supported sheets or bulk crystals, r²SCAN+rVV10 missed two of our marks. Taking a top under the free atom's energy plus 0.3 eV as passable, it gave 4 of 5 reported outcomes (3 of them inferred with DFT's help), but not the only one that was blocked, Au at bilayer silica. For K on graphene it gave a binding 46% (0.46 eV) stronger, and a height just over 7% lower, than those on graphite, against marks of 25% and 7%. It met our marks on 6 bond lengths in graphene's holes (1.2% off on average; 4 are EXAFS fits of N-doped carbon powders) and on adatoms' sites and magnetism (5 of 6 right, but not Co's site).", "known_errors": "The search can miss a lower path or minimum. A second one, with other random starts and twice the effort, moved 5 of 58 random cases' barriers by over 0.1 eV: one down by 0.4 eV (53%), and four up by 8 to 14%. Another learned potential led DFT to a barrier over 0.1 eV lower in 2 of 27 (by 4 to 5%), and to such a deeper minimum in 1 of 28 (by 7% of its binding). Cells about twice as large moved 10 barriers by 0.05 eV on average (1.5% of their mean, but 45% of the smallest), and their binding energies by up to 7%, though the cases that depend most on the k-mesh weren't among them. In 4 cases VASP, on the same structures, differed by up to 0.02 eV in the barrier (at most 8%) and up to 0.13 eV in the binding energy (29% of that one).", "definitions": "A minimum counts if the guest has pulled none of the sheet's atoms from its place and lies within 3.3 Å of the defect's axis, or else only where no other was found. A landing is the lowest such one that an atom dropped from that side relaxed into, which can lie within the sheet, or at which the proposed paths stopped at over 2.2 Å from the middle on that side, if the way from there has the same top. A barrier is the path's top over that landing, so it leaves out the energy to get away again afterwards. The binding energy is the free atom's and the empty sheet's, less that of the deepest minimum that counts, which needn't lie on the path. A height is over the sheet's middle plane, as that lies about the atom. The solid metal is bcc Cs.", "doubts": ["Some of these results are doubtful; see the notes after them."], "empty_sheet": {"cell": "W26Se51", "unstrained_lattice_constant_A": 3.299, "faces_are_alike": false, "widest_straight_channel_radius_to_the_nuclei_A": 1.76, "cell_moment_muB": {"r²SCAN+rVV10": 0.0, "HSE06+rVV10": 0.0, "rev-vdW-DF2": 0.0, "RPBE": 0.0}, "highest_filled_and_lowest_empty_level_from_the_upper_vacuum_eV": {"r²SCAN+rVV10": [-5.17, -4.31], "HSE06+rVV10": [-5.39, -4.2]}, "about": "This is the lowest form that was found from starts near the plain cut. One whose atoms have hopped to other sites could be lower.", "largest_move_as_the_opening_relaxed_A": 2.64, "rebuilt": "Its lowest form that was found, which is used here, has moved one Se from a height of -1.7 to 0.9 Å."}, "free_atom_moment_muB": {"r²SCAN+rVV10": 1.0, "HSE06+rVV10": 1.0, "rev-vdW-DF2": 1.0, "RPBE": 1.0}, "energies": {"barrier_from_above_eV": {"r²SCAN+rVV10": 4.24, "HSE06+rVV10": 3.99, "rev-vdW-DF2": 3.99, "RPBE": 4.24}, "barrier_from_below_eV": {"r²SCAN+rVV10": 4.23, "HSE06+rVV10": 3.95, "rev-vdW-DF2": 3.97, "RPBE": 4.2}, "binding_energy_eV": {"r²SCAN+rVV10": 2.93, "HSE06+rVV10": 2.95, "rev-vdW-DF2": 2.57, "RPBE": 2.09}, "top_over_the_free_atom_eV": {"r²SCAN+rVV10": 1.31, "HSE06+rVV10": 1.04, "rev-vdW-DF2": 1.41, "RPBE": 2.14}, "deepest_minimum_over_the_solid_metal_eV": {"r²SCAN+rVV10": -2.16}, "top_over_the_solid_metal_eV": {"r²SCAN+rVV10": 2.09}, "deepest_minimum_over_an_adatom_on_the_perfect_sheet_eV": {"r²SCAN+rVV10": -1.47, "HSE06+rVV10": -1.54, "rev-vdW-DF2": -1.45, "RPBE": -1.47}, "top_over_an_adatom_on_the_perfect_sheet_eV": {"r²SCAN+rVV10": 2.77, "HSE06+rVV10": 2.45, "rev-vdW-DF2": 2.53, "RPBE": 2.77}}, "agreement": {"barrier_from_above": "The 4 functionals span 0.25 eV (6% of r²SCAN+rVV10's value), and agree on the sign.", "binding_energy": "The 4 functionals span 0.86 eV (29% of r²SCAN+rVV10's value), and agree on the sign.", "top_over_the_free_atom": "The 4 functionals span 1.10 eV (84% of r²SCAN+rVV10's value), and agree on the sign."}, "rates": {"about": "log₁₀ of the passages a second of an atom at the upper landing, by Arrhenius's law with an assumed, and not calculated, attempt frequency of 10¹³ per second. It leaves out getting away on the far side, and the atom's leaving by easier ways.", "at_100_C": {"r²SCAN+rVV10": -44.3, "HSE06+rVV10": -40.9, "rev-vdW-DF2": -40.9, "RPBE": -44.3, "spread_in_decades": 3.4}, "at_400_C": {"r²SCAN+rVV10": -18.7, "HSE06+rVV10": -16.9, "rev-vdW-DF2": -16.9, "RPBE": -18.7, "spread_in_decades": 1.9}}, "landing_from_above": {"height_A": 3.56, "nearest_neighbours_A": {"Se": [3.6, 3.64, 3.73, 3.75, 3.76], "W": [4.09, 4.14]}, "guest_hirshfeld_moment_muB": 0.01, "guest_bader_charge_e": 0.86, "largest_move_of_a_sheet_atom_A": 0.38, "cell_moment_muB": {"r²SCAN+rVV10": 1.0, "HSE06+rVV10": 1.0, "rev-vdW-DF2": 1.0, "RPBE": 1.0}, "highest_filled_and_lowest_empty_level_from_the_upper_vacuum_eV": {"r²SCAN+rVV10": [-4.12, -3.71], "HSE06+rVV10": [-4.39, -3.62]}}, "landing_from_below": {"height_A": -3.71, "nearest_neighbours_A": {"Se": [3.68, 3.71, 3.74, 3.77, 3.81, 3.82], "W": [4.08, 4.1]}, "guest_hirshfeld_moment_muB": 0.0, "guest_bader_charge_e": 0.86, "largest_move_of_a_sheet_atom_A": 0.38, "cell_moment_muB": {"r²SCAN+rVV10": 1.0, "HSE06+rVV10": 1.0, "rev-vdW-DF2": 1.0, "RPBE": 1.0}, "highest_filled_and_lowest_empty_level_from_the_upper_vacuum_eV": {"r²SCAN+rVV10": [-4.85, -4.49], "HSE06+rVV10": [-5.1, -4.39]}}, "top_of_the_path": {"height_A": -0.8, "nearest_neighbours_A": {"Se": [3.02, 3.02, 3.25, 3.45, 3.46], "W": [3.2, 3.2, 3.56, 3.57, 3.89, 3.89]}, "guest_hirshfeld_moment_muB": 0.01, "guest_bader_charge_e": 0.65, "largest_move_of_a_sheet_atom_A": 1.43, "cell_moment_muB": {"r²SCAN+rVV10": 1.0, "HSE06+rVV10": 1.0, "rev-vdW-DF2": 1.0, "RPBE": 1.0}, "highest_filled_and_lowest_empty_level_from_the_upper_vacuum_eV": {"r²SCAN+rVV10": [-4.9, -4.72], "HSE06+rVV10": [-5.12, -4.61]}, "energy_of_bending_the_sheet_alone_eV": 2.55}, "path": {"about": "From above to below, in r²SCAN+rVV10, without the finer mesh. Energies count from the landing from above, and the images' include the smearing's entropy.", "steps": [{"minimum_eV": 0.0, "height_A": 3.56, "nearest_neighbours_A": {"Se": [3.6, 3.64, 3.73, 3.75, 3.76], "W": [4.09, 4.14]}}, {"hop": "climbed", "top_eV": 4.25, "images_height_A": [3.56, 3.47, 2.7, 1.58, 0.61, -0.8, -2.34, -3.51, -3.71], "images_eV": [0.0, 0.28, 1.13, 2.25, 3.56, 4.25, 2.82, 0.35, 0.01], "images_cell_moment_muB": [1.0, 1.0, 1.0, 1.0, 1.0, 1.0, 1.0, 1.0, 1.0]}, {"minimum_eV": 0.01, "height_A": -3.71, "nearest_neighbours_A": {"Se": [3.68, 3.71, 3.74, 3.77, 3.81, 3.82], "W": [4.08, 4.1]}}], "crosses_this_far_from_the_axis_A": 0.1}, "structures": {"about": "Cartesian positions in Å, from r²SCAN+rVV10, of the guest and of 24 of the sheet's atoms about its way.", "cell": [[14.846, 8.572, 0.0], [-14.846, 8.572, 0.0], [0.0, 0.0, 17.0]], "empty": ["W 3.30 0.01 -0.01", "Se 4.90 -0.91 1.67", "Se 4.91 -0.97 -1.68", "Se -3.05 1.76 1.53", "Se -3.29 1.90 -1.81", "Se 1.18 -0.68 0.91", "W -1.62 2.91 -0.21", "Se 0.07 1.68 -1.38", "W 1.68 2.93 -0.11", "Se 3.20 1.92 1.63", "Se 3.30 1.84 -1.72", "Se 1.62 4.75 1.62", "Se 1.69 4.78 -1.76", "W -1.69 -2.92 -0.11", "Se -0.06 -3.73 1.63", "Se 0.05 -3.77 -1.72", "W 1.64 -2.86 -0.01", "Se 3.24 -3.79 1.67", "Se 3.29 -3.77 -1.68", "Se -3.30 -3.78 1.62", "Se -3.30 -3.86 -1.76", "Se -4.87 -0.95 1.58", "W -3.34 -0.05 -0.21", "Se -1.42 -0.90 -1.38"], "landing_from_above": ["Cs -1.64 -0.96 3.46", "W 3.29 -0.02 0.02", "Se 4.91 -0.92 1.69", "Se 4.91 -0.98 -1.66", "Se -3.01 1.70 1.47", "Se -3.24 1.87 -1.76", "Se 1.19 -0.69 1.04", "W -1.53 2.97 -0.19", "Se 0.06 1.59 -1.31", "W 1.65 2.92 -0.10", "Se 3.19 1.92 1.64", "Se 3.28 1.82 -1.70", "Se 1.61 4.76 1.62", "Se 1.68 4.78 -1.74", "W -1.79 -2.82 -0.19", "Se -0.10 -3.66 1.56", "Se 0.08 -3.70 -1.69", "W 1.74 -2.80 0.03", "Se 3.26 -3.79 1.70", "Se 3.32 -3.75 -1.68", "Se -3.33 -3.75 1.58", "Se -3.34 -3.88 -1.79", "Se -4.88 -1.00 1.57", "W -3.33 -0.19 -0.25", "Se -1.57 -0.96 -1.72"], "landing_from_below": ["Cs 1.62 -0.96 -3.60", "W 3.27 -0.06 0.04", "Se 4.92 -0.92 1.69", "Se 4.91 -0.99 -1.65", "Se -3.02 1.70 1.48", "Se -3.26 1.88 -1.78", "Se 1.19 -0.70 1.12", "W -1.57 2.95 -0.19", "Se 0.05 1.60 -1.32", "W 1.65 2.93 -0.09", "Se 3.18 1.92 1.64", "Se 3.27 1.80 -1.68", "Se 1.60 4.76 1.63", "Se 1.68 4.78 -1.75", "W -1.80 -2.83 -0.19", "Se -0.11 -3.65 1.56", "Se 0.08 -3.69 -1.67", "W 1.75 -2.78 0.05", "Se 3.27 -3.80 1.71", "Se 3.33 -3.75 -1.66", "Se -3.32 -3.74 1.58", "Se -3.34 -3.87 -1.80", "Se -4.86 -0.99 1.56", "W -3.34 -0.16 -0.25", "Se -1.57 -0.96 -1.72"], "top_of_the_path": ["Cs 0.47 -0.27 -0.73", "W 3.48 -0.24 0.36", "Se 5.16 -1.00 1.94", "Se 4.93 -1.07 -1.48", "Se -2.86 1.65 1.23", "Se -3.28 1.89 -1.95", "Se 1.90 -1.10 2.07", "W -1.52 3.06 -0.45", "Se 0.03 2.34 -2.17", "W 1.52 3.11 -0.35", "Se 2.96 1.95 1.56", "Se 3.23 1.63 -1.57", "Se 1.52 4.77 1.51", "Se 1.71 5.01 -1.89", "W -1.95 -2.87 -0.36", "Se -0.22 -3.53 1.55", "Se 0.20 -3.61 -1.57", "W 1.95 -2.89 0.36", "Se 3.45 -3.97 1.95", "Se 3.39 -3.73 -1.48", "Se -3.38 -3.70 1.51", "Se -3.49 -3.98 -1.90", "Se -4.84 -1.00 1.46", "W -3.42 -0.23 -0.45", "Se -2.02 -1.20 -2.18"]}, "notes_on_the_results": {"doubts": ["The program couldn't confirm that the top is a first-order saddle."]}, "run_times": ["relaxation with r²SCAN+rVV10 in our DFT code (3 atoms): 8 s on 8 vCPUs (AMD EPYC).", "starting structures, relaxed by the learned potential PET-MAD-S 1.6 (77 atoms): 71 s on 4 vCPUs (AMD EPYC).", "r²SCAN+rVV10 relaxations in our DFT code, with searches for lower electronic states, 32 runs (77 to 78 atoms): 154 to 1,181 s each on 16 vCPUs (AMD EPYC, AMD EPYC 9755, Intel Xeon).", "a search for resting places and paths, by the learned potential PET-MAD-S 1.6 (78 atoms): 1,117 s on 8 vCPUs (AMD EPYC).", "r²SCAN+rVV10 climbing elastic band in our DFT code, with a search for lower electronic states at its top (78 atoms): 5,929 s on 16 vCPUs (AMD EPYC 9755).", "single points in our DFT code, with searches for lower electronic states, by r²SCAN+rVV10, rev-vdW-DF2, RPBE, 5 runs (1 to 78 atoms): 65 to 3,034 s each on 16 vCPUs (AMD EPYC, AMD EPYC 9755).", "HSE06+rVV10 single point in our DFT code, started from r²SCAN+rVV10's, with searches for lower electronic states, 3 runs (78 atoms): 53 to 147 s each on one H100.", "single points in our DFT code, with searches for lower electronic states, by r²SCAN+rVV10 (77 atoms): 1,100 s on 16 vCPUs (AMD EPYC 9755).", "HSE06+rVV10 single point in our DFT code, started from r²SCAN+rVV10's, with searches for lower electronic states, 2 runs (1 to 77 atoms): 26 to 62 s each on one H200.", "r²SCAN+rVV10 relaxation of the solid metal in our DFT code (1 atoms): 25 s on 8 vCPUs (Intel Xeon)."]}